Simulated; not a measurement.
{"formula": "CsH2PO4", "space_group": "P2_1/m", "property": "the elastic constants, and the bulk, shear and Young's moduli", "method": {"name": "small strains, starting from the crystal as relaxed in r²SCAN", "program": "VASP 6.6.1", "run_in": "r²SCAN", "as_run": ["VASP strained the relaxed crystal, in r²SCAN."], "by_quantity": ["bulk modulus: r²SCAN, Hill's mean"], "in_general": "The cell is strained slightly along each independent direction, its atoms are relaxed, and the elastic constants are read from the stresses, in the ground state's own method and magnetic order. The moduli are Hill's means for a dense polycrystal at 0 K. They say how a perfect crystal gives at first, and nothing of when it yields or breaks. Our DFT code, VASP or ABINIT gives the forces and stresses, and our own scripts fit the constants to them. Outside our DFT code they also relax the atoms, and they correct VASP's stress for its cutoff.", "caveats": ["In the real crystal, the H of each of the shortest hydrogen bonds lies in one of two places at random. Here it lies midway between them."]}, "notes": ["VASP strained the relaxed crystal, in r²SCAN."], "caution": "Some of these results are doubtful; see the notes after them.", "values": {"bulk_modulus_in_GPa": 25, "shear_modulus_in_GPa": 11, "Young's_modulus_in_GPa": 29}, "structure": {"cell": {"a": 4.914, "b": 6.282, "c": 7.935, "beta": 108.64}, "sites": [["Cs", "2e", 0.4719, 0.25, 0.7335], ["H", "2a", 0, 0, 0], ["H", "2e", 0.6773, 0.25, 0.349], ["P", "2e", 0.0296, 0.25, 0.2324], ["O", "2e", 0.3497, 0.25, 0.3193], ["O", "2e", 0.8929, 0.25, 0.3875], ["O", "4f", 0.0837, 0.5482, 0.879]], "relaxed_in": "r²SCAN", "starting_structure": "a calculated one from the Materials Project"}, "notes_on_the_results": {"notes": ["Elastic constants in GPa (atoms relaxed under strains of about 1%, x along a and y in the plane of a and b): C₁₁ = 85.0, C₁₂ = 12.6, C₁₃ = 10.5, C₂₂ = 36.0, C₂₃ = 15.7, C₃₃ = 38.1, C₄₄ = 10.6, C₅₅ = 5.5, C₆₆ = 9.2, C₁₅ = 4.2, C₂₅ = 0.1, C₃₅ = 4.0, C₄₆ = −2.2.", "A polycrystal, by Hill's mean: bulk modulus 24.5 GPa, shear modulus 11.0 GPa, Young's modulus 28.8 GPa, Poisson's ratio 0.30. The crystal is so anisotropic that the mean is only a rough guide, since Reuss's and Voigt's bounds put the shear modulus between 9.0 and 13.1 GPa."]}, "run_times": {"this_calculation": ["The learned potential PET-OMat, finite-difference Hessian to precondition DFT's relaxation, 9 runs (16 atoms): 11 to 12 s each on 4 vCPUs (AMD EPYC), summing to 1.7 min.", "VASP, r²SCAN relaxation in a fixed cell for the elastic constants, 9 runs (16 atoms, 72 k-points): from 3.7 min to 9.0 min (both of those: 4 steps) on 16 vCPUs, summing to 56 min.", "Together these used 15 vCPU-hours."]}}